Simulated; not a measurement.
{"formula": "YbHgPb", "space_group": "P6_3/mmc", "property": "relaxed structure and formation energy", "method": {"name": "r²SCAN", "program": "our DFT code", "known_error": "On alloys and other crystals with few anions or none in our tests, it missed measured formation enthalpies by 0.05 eV per atom and volumes by 1.5% on average."}, "notes": ["A learned potential took the relaxation's first steps, and DFT finished it. No distortion of lower symmetry was looked for, except any that an order of spins or orbitals brings, so the crystal may be unstable against one.", "The values with spin–orbit coupling rest on a further run, with no atom moved. All the others leave it out. In our tests on six compounds, our DFT code and VASP differed by 0.01 eV per atom on average in the coupling's effect on the formation energy.", "The hull is built from a list of measured and predicted phases of these elements, in the same method. Most of those were relaxed by a learned potential and then loosely by DFT, which in a few left the potential's cell as it was.", "Without spin–orbit coupling, which lowers free atoms of Tl, Pb, Bi and Po, the cohesive energy is too high.", "The states at the Fermi level are averaged over about 0.1 eV.", "A real form can lie above another if it is made at high pressure or temperature. DFT can also misrank two forms, as r²SCAN puts rutile above anatase, and hcp Co above bcc.", "r²SCAN binds trivalent Yb too weakly, by about 0.6 eV for each Yb atom beyond its usual error, and divalent YbCl₂ by 0.4, in our tests against measurement. It also puts Yb's filled 4f levels too high, which narrows the gap of a compound of divalent Yb or closes it."], "values": {"formation_energy_eV_per_atom": -0.405, "energy_above_hull_meV_per_atom": 111, "cohesive_energy_eV_per_atom": 2.17, "band_gap_eV": 0.0, "states_at_fermi_level_per_eV_per_atom": 0.74, "unenhanced_sommerfeld_coefficient_mJ_per_K2_per_mol_of_atoms": 1.75, "density_g_per_cm3": 11.97, "volume_Å3_per_atom": 26.86, "magnetic_order": "none", "formation_energy_with_spin_orbit_eV_per_atom": -0.429, "band_gap_with_spin_orbit_eV": 0.0, "states_at_fermi_level_with_spin_orbit_per_eV_per_atom": null, "dimensions_of_bonding": 3, "is_polar": false, "nearest_neighbours_Å": {"Hg–Pb": 2.93, "Yb–Pb": 3.44}, "neighbours": {"Yb": "6 Pb at 3.44 Å, 6 Hg at 3.44 Å and 2 Yb at 3.60 Å", "Hg": "5 Pb (3 at 2.93 and 2 at 3.60 Å) and 6 Yb at 3.44 Å", "Pb": "5 Hg (3 at 2.93 and 2 at 3.60 Å) and 6 Yb at 3.44 Å"}, "lowest_mixture_of_other_formulas": [{"formula": "YbHg3", "space_group": "P6_3/mmc", "share_of_atoms": 0.333, "formation_energy_eV_per_atom": -0.44, "structure_is_from": "the Materials Project"}, {"formula": "YbPb3", "space_group": "Pm-3m", "share_of_atoms": 0.333, "formation_energy_eV_per_atom": -0.412, "structure_is_from": "the Materials Project"}, {"formula": "Yb2HgPb", "space_group": "Fm-3m", "share_of_atoms": 0.333, "formation_energy_eV_per_atom": -0.698, "structure_is_from": "the Materials Project"}], "energy_above_that_mixture_meV_per_atom": 111}, "structure": {"cell": {"a": 5.083, "c": 7.201}, "sites": [["Yb", "2a", 0, 0, 0], ["Hg", "2c", "1/3", "2/3", 0.25], ["Pb", "2d", "1/3", "2/3", 0.75]], "relaxed_in": "r²SCAN", "before_relaxation": {"source": "a calculated one from the Materials Project", "space_group": "P6_3/mmc", "cell": {"a": 5.125, "c": 7.382}, "sites": [["Yb", "2a", 0, 0, 0], ["Hg", "2c", "1/3", "2/3", 0.25], ["Pb", "2d", "1/3", "2/3", 0.75]]}}, "notes_on_the_results": {"notes": ["The formation energy is relative to fcc Yb, solid Hg and fcc Pb.", "Another structure of this formula, one built by analogy with a form of EuHgPb, in space group P6_3mc, lies 77 meV per atom below the crystal. That structure has a formation energy of −0.483 eV per atom and 27.5 Å³ per atom, and is listed with 6 atoms in its primitive cell. On its own mesh of k-points, that structure's gap is zero in r²SCAN.", "The relaxed crystal is itself among the listed phases, one from the Materials Project, and the Materials Project or the COD lists a sample in its space group.", "No lower state came from starting with parallel or opposed spins."]}, "run_times": {"relaxation_and_ground_state": ["Our DFT code, r²SCAN single point, 13 runs: from 8 s (6 atoms, 245 k-points, light settings) to 87 s (12 atoms, 120 k-points, spin-polarised, light settings) on 4 vCPUs (AMD EPYC), summing to 7.7 min.", "Our DFT code, r²SCAN single point (12 atoms, 144 k-points, spin-polarised, light settings): 54 s on 16 vCPUs (AMD EPYC).", "Our DFT code, r²SCAN relaxation (6 atoms, 245 k-points, 5 steps): 37 s on 4 vCPUs (AMD EPYC).", "Our DFT code, r²SCAN relaxation (6 atoms, 700 k-points, 6 steps): 35 s on 16 vCPUs (AMD EPYC).", "Our DFT code, r²SCAN single point with band energies (6 atoms, 384 k-points, bands at 129 k-points): 30 s on 4 vCPUs (AMD EPYC).", "Our DFT code, r²SCAN single point with density of states (6 atoms, 144 k-points, 1,152-point k-mesh for the density of states): 17 s on 4 vCPUs (AMD EPYC).", "Our DFT code, r²SCAN+SOC single point with density of states (6 atoms, 144 k-points, 1,152-point k-mesh for the density of states): 47 s on 16 vCPUs (AMD EPYC).", "Together these used 73 vCPU-minutes."]}}